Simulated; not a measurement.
{"formula": "GeSb2Te4", "space_group": "R3m", "property": "point defect", "of": {"defect": "Ga on Ge's site"}, "method": {"name": "r²SCAN+rVV10 supercell at one k-point, searched from several starting structures in PBEsol, corrected for its size, and set against HSE06's band edges", "program": "VASP 6.6.1, with our DFT code for the band edges and the permittivity, and pydefect 0.10.1 for the correction", "known_error": "Twenty donors' levels were 0.15 eV from measured ones on average, but the seven deeper than 0.1 eV were 0.4 off and the worst 1.4; formation energies were 0.5 eV off for Schottky and Frenkel pairs, nearly all in halides, and a like calculation of neutral oxygen vacancies was 0.8 eV off."}, "notes": ["Charges from +1 to −1 were calculated, in a supercell of 49 atoms whose images lie 11.2 Å apart. There, at one mean-value k-point, away from Γ, VASP relaxed eight defect structures with PBEsol, and then, with r²SCAN+rVV10, the best at each charge that the defect held. A relaxation stops, often at its first step in the second functional, once it is predicted to gain under 4 meV more in the first or 8 meV in the second, and that gain is counted. One that runs out of steps may have up to 50 meV left. The size correction (after Kumagai and Oba) uses a static permittivity of 34 to 156 by axis, from our DFT code's perturbation theory with r²SCAN. That functional gives this crystal a direct gap of only 0.25 eV, so the permittivity is a rough one, from a coarse k-mesh that avoids the points of high symmetry.", "Only the nearest neighbours are listed, so longer bonds may be left out.", "The remaining notes are on the crystal's structure and ground state.", "Without spin–orbit coupling, a narrow gap in r²SCAN+rVV10 of a compound of Sb, Te, Hg or Tl can be too wide as well as too narrow.", "With spin–orbit coupling a gap in r²SCAN+rVV10 is usually too narrow, so it needn't be nearer the real one than the gap without."], "caution": "The crystal's structure or ground state is in some doubt; see the notes after the results.", "values": {"host_band_gap_eV": 0.4, "stable_charges": [0, -1], "transition_levels": [{"charges": "0/-1", "above_valence_band_eV": 0.0, "below_conduction_band_eV": 0.4, "kind": "shallow acceptor"}], "formation_energy_with_fermi_level_at_valence_band_top_eV": {"0": 0.52, "-1": 0.52}, "formation_energy_with_fermi_level_in_mid_gap_eV": 0.32, "growth_for_these_energies": {"favours_the_defect": "most", "chemical_potentials_from_elements_at_0_K_eV": {"Ga": -0.74, "Ge": 0.0}, "in_equilibrium_with": ["the phases into which the crystal would decompose, in its place", "elemental Ge", "solid GeSbTe₃ (structure by analogy)", "solid GeSb₆Te₁₀ (structure by analogy)", "solid Ga₂Te₃ from the Materials Project"]}}, "structure": {"cell": {"a": 4.243, "c": 41.948}, "sites": [["Ge", "3a", 0, 0, 0], ["Sb", "3a", 0, 0, 0.1452], ["Sb", "3a", 0, 0, 0.5739], ["Te", "3a", 0, 0, 0.2821], ["Te", "3a", 0, 0, 0.4379], ["Te", "3a", 0, 0, 0.7], ["Te", "3a", 0, 0, 0.8603]], "relaxed_in": "r²SCAN+rVV10", "starting_structure": "a calculated one from the Materials Project"}, "ground_state": {"method": "r²SCAN+rVV10", "program": "our DFT code", "energy_above_hull_meV_per_atom": 15, "magnetic_order": "none"}, "notes_on_the_results": {"notes": ["Aligned by the mean electrostatic potential, HSE06's valence-band top lies 0.05 eV below r²SCAN+rVV10's, and its conduction-band bottom 0.07 eV above r²SCAN+rVV10's, whose gap is 0.28 eV with the supercell's settings. Spin–orbit coupling is left out, and may narrow that gap by up to a few tenths of an eV. Unless it is said below, a deep level stays put while those edges move, so its depth changes by that edge's shift.", "The level (0/−1) is shallow: no deeper state of its hole was found by a search that began in PBEsol, and a hydrogen-like model with a calculated band mass of 0.24 free-electron masses binds it by under 0.01 eV.", "At a charge of −1, it has 6 Te at 2.88 to 3.24 Å, where Ge had 6 Te at 2.82 to 3.26 Å.", "These energies put the crystal 15 meV per atom above its competing phases of other formulas, which is within the functional's error, so it is taken as level with them, which narrows the chemical potentials' range or fixes them.", "The remaining notes are on the crystal's structure and ground state.", "Another structure of this formula, one from Alexandria in space group R-3m, lies 7 meV per atom below the crystal."]}, "run_times": {"this_property": ["Our DFT code, r²SCAN single point, 2 runs (7 atoms): 5 s (49 k-points) and 8 s (196 k-points) on 4 vCPUs (AMD EPYC 9R45).", "Our DFT code, r²SCAN single point with band energies, 4 runs (7 atoms): from 6 s (121 k-points, bands at 3 k-points) to 14 s (121 k-points, bands at 88 k-points) on 4 vCPUs, summing to 39 s.", "Our DFT code, HSE06 single point with band energies, 2 runs (7 atoms, 100 k-points, bands at 3 k-points): 74 to 80 s each on 16 vCPUs (AMD EPYC).", "Our DFT code, r²SCAN DFPT permittivity and Born charges with their ground state (7 atoms, 49 k-points): 4.8 min on 4 vCPUs (Intel Xeon 6975P-C).", "Our DFT code, r²SCAN DFPT Γ-point phonons with their ground state (7 atoms, 49 k-points): 14 min on 4 vCPUs (AMD EPYC 9R45).", "pydefect, finite-size charge corrections, 7 runs: 2 to 4 s each on 4 vCPUs, summing to 19 s.", "Its runs, timed or not, include those on the perfect crystal, and any on an element, but not those behind its hull of competing phases."]}}